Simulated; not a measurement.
{"formula": "CePdSn", "space_group": "P-62m", "property": "magnetic moments under pressure", "method": {"name": "r²SCAN, from cells of slightly less and more volume with the shape and atoms relaxed, at 0 K", "program": "dft", "known_error": "In our tests of r²SCAN on three strongly magnetic metals, the net moment's fall with pressure was within 12% of the measured one in two of them, but three times too small in YFe₂, and in 29 crystals whose d ln m/d ln V was 1 or more, another meta-GGA found no magnetic order in half, and typically differed by a factor of two in the rest."}, "notes": ["The values leave out spin–orbit coupling.", "The remaining notes are on the crystal's structure and ground state.", "r²SCAN leaves the 4f electron of trivalent Ce at the Fermi level, which can make an insulator a metal. A partly filled 4f shell has several states in r²SCAN, and a calculation can end in one that is up to 0.1 eV per atom above the lowest.", "r²SCAN can give a metal moments that are too large, or that the real one lacks, and can choose the wrong order."], "caution": "The crystal's structure or ground state is in some doubt; see the notes after the results.", "structure": {"cell": {"a": 7.616, "c": 4.185}, "sites": [["Ce", "3f", 0.4157, 0, 0], ["Pd", "1a", 0, 0, 0], ["Pd", "2d", "1/3", "2/3", 0.5], ["Sn", "3g", 0.7512, 0, 0.5]], "relaxed_in": "r²SCAN", "starting_structure": "a calculated one from the Materials Project"}, "values": {"log_moment_slope_with_log_volume": 0.2, "hydrostatic_bulk_modulus_GPa": 88.4}, "ground_state": {"method": "r²SCAN", "program": "dft", "energy_above_hull_meV_per_atom": 0, "magnetic_order": "antiferromagnetic", "kind_of_order_is_decided_in_this_method": false}, "notes_on_the_results": {"notes": ["With 2% less and more volume (steps of 0.02 in ln V), and the shape and atoms relaxed, in the same magnetic order, the pressure changes by +1.85 and −1.69 GPa, which is a bulk modulus of 88.4 GPa. Each 1% of volume changes a by 0.37% and c by 0.27%.", "The integral of the spin density's size, which is 0.39 μB per atom, changes by −0.43% when squeezed and by +0.38% when stretched, so d ln m/d ln V is 0.20.", "The remaining notes are on the crystal's structure and ground state.", "The magnetic order is undecided, since the lowest states are too close to rank with confidence.", "Spin–orbit coupling takes the ground state's density of states at the Fermi level from 0.31 to 0.39 per eV per atom."]}, "run_times": {"this_property": ["r²SCAN relaxation in a fixed cell, 5 runs (18 atoms, 294 k-points, spin-polarised): from 2.8 min (1 step) to 4.3 min (3 steps) on 16 vCPUs, summing to 18 min."]}}